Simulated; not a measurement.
{"material": "amorphous SiO₂/largely crystalline HfO₂ with an oxide layer of 75% Al and 25% B", "family": "dipole layers between amorphous silica and largely crystalline hafnia", "design": {"dopant": "Al", "codopant": "B", "share": 25}, "added_cations_1e14_per_cm2": {"Al": 5.44, "B": 1.81}, "method": "Learned potentials made this structure. NEP89 quenched the two films, and PET-MAD relaxed them, and then, with every mass set to 25 u, melted the middle of the stack at 5000 K, held it at 3200 K for 4.5 ps, cooled it to 1400 K in 9 ps and then to 100 K, and relaxed it. r²SCAN at 500 eV (PAW, Γ point, dipole correction) then relaxed it for up to 12 steps, towards 0.12 eV/Å. Atoms tagged 0 stayed where the potentials put them, and those tagged 2 moved as one body. The undoped stacks' and crystalline oxides' values were calculated beforehand in the DFT code, with the same PAW files. A threshold shift is the vacuum step of a blank, which is the same stack with a layer of HfO₂, less this stack's.", "check_against_measurements": "This method missed its check: for six elements, differences between mean shifts were 0.32 V off, where 0.25 was allowed and predicting no change gives 0.44. That supports a large change's direction, and not its size. The other quantities are unchecked. Measured with Al alone, in other stacks: +40 mV for each 10¹⁴/cm² (Suarez-Segovia et al., IEEE Electron Device Letters), and +0.12 V for 0.56 nm of its oxide (Zheng et al., IEEE Transactions on Electron Devices, 2022). No measured shift was compared for B.", "limits": "There is no silicon channel, gate metal or fixed charge, and the layer was put at the interface by hand. The potentials have no explicit long-range electrostatics. PET-MAD's energies favour large dipoles more than r²SCAN's do, so it probably exaggerates differences between layers. The slab's free faces can set its gap. The melt's height is fixed by an assumed volume for each oxide, which the added thickness mostly repeats.", "note": "This is one small glass. Its step scatters from glass to glass by 0.6 to 1.2 V, depending on the layer, so only the mean of many is a prediction. A state's shares are as the DFT code divides it among the atoms, and another division would give other shares.", "zero_of_the_shifts": "The blank only adds HfO₂ to HfO₂, which should shift nothing, yet its vacuum step lies 0.26 ± 0.05 V from that of the stack with no layer, for an unknown cause. So the zero of these shifts is unsure by about that much, and those from the blank were mostly more negative than the measured ones.", "threshold_shift_of_all_cells_V": {"mean": 0.13, "standard_error": 0.077, "cells": 128, "mean_from_the_stack_with_no_layer": 0.394}, "r2SCAN": {"vacuum_step_hafnia_less_silica_eV": -0.932, "slab_gap_eV": 3.792, "highest_filled_state_shares": {"O": 0.95, "Si": 0.0, "Hf": 0.04, "Al": 0.01, "B": 0.0}, "lowest_empty_state_shares": {"O": 0.41, "Si": 0.01, "Hf": 0.58, "Al": 0.0, "B": 0.0}, "threshold_shift_V": -0.708, "largest_force_left_eV_per_angstrom": 0.111, "dopants": {"Al": {"effective_coordination_number": 3.9, "oxygen_bond_angstrom": 1.758, "share_of_its_oxygens_on_Si": 0.43, "share_of_its_oxygens_on_Hf": 0.65}, "B": {"effective_coordination_number": 3.33, "oxygen_bond_angstrom": 1.42, "share_of_its_oxygens_on_Si": 0.14, "share_of_its_oxygens_on_Hf": 0.57}}, "Si_O_Si_bridges": 39, "oxygens_on_one_Si": 17, "O_O_bonds": 0}, "HSE06_on_that_structure": {"vacuum_step_hafnia_less_silica_eV": -1.038, "slab_gap_eV": 4.875}, "structure_from_the_learned_potentials": {"cell_angstrom": [10.5, 10.5, 28.0], "elements": "O O Si O Si O Si O O O O Si O Si O O Si O O O O O O Si O O O O Si O O O Si Si Si O O Si O O Si O Si O O Si Si O O Si O Si Si O Si Si O O O O O O O O O O O Si O O Si Si O O Hf Hf O O O Hf Hf O O O O Hf Hf O Hf O Hf Hf O O O O O O O Hf Hf O O O O O O O O O Hf Hf O O O Hf Hf O O Hf O Hf O O O O Hf O Hf Hf O Hf Hf O O O O O Hf O Hf O O O Al O O B O O Al Al B O O O O O O O Al Al Al O", "tags": "00001100111011010101000000110000100001011011001110101111010001100100101011122122111212212221211121221111211112211212122221222111222112221212122111111111111111111111", "positions_angstrom": [[2.664, 7.051, 7.254], [5.564, 3.476, 7.725], [6.219, 0.589, 6.755], [2.446, 10.055, 8.665], [4.087, 4.325, 11.567], [9.236, 9.764, 11.96], [6.163, 3.412, 6.224], [1.375, 8.033, 5.221], [8.053, 8.563, 13.83], [6.638, 6.482, 9.771], [10.171, 7.183, 12.037], [8.824, 4.387, 7.042], [4.862, 3.708, 12.884], [5.353, 1.03, 16.058], [7.292, 1.156, 7.867], [0.844, 5.55, 10.249], [5.41, 6.345, 5.731], [4.127, 7.224, 9.529], [6.736, 7.254, 5.422], [0.172, 10.353, 9.776], [0.376, 8.959, 7.472], [8.032, 5.595, 7.722], [9.531, 3.603, 8.283], [0.558, 3.048, 8.305], [3.46, 4.846, 8.303], [6.916, 9.828, 6.02], [5.096, 1.289, 14.487], [6.002, 1.457, 10.384], [0.179, 8.973, 5.874], [4.008, 6.889, 5.037], [3.392, 2.081, 8.325], [5.607, 4.732, 5.407], [1.036, 4.156, 11.031], [7.649, 8.38, 6.212], [3.836, 6.4, 8.181], [9.908, 4.815, 5.902], [5.872, 1.86, 5.758], [3.405, 6.095, 16.32], [5.21, 6.528, 7.33], [1.124, 8.013, 9.857], [9.86, 0.426, 11.007], [7.77, 8.082, 7.823], [5.329, 6.969, 10.62], [9.221, 6.984, 9.64], [9.162, 8.438, 5.575], [3.307, 0.58, 7.703], [7.887, 6.789, 8.796], [2.509, 9.073, 14.586], [10.338, 3.995, 12.08], [0.934, 4.253, 5.796], [2.498, 4.148, 11.743], [4.21, 3.451, 8.589], [7.243, 1.264, 9.484], [9.1, 0.546, 14.43], [1.037, 9.308, 8.914], [9.255, 9.661, 13.572], [0.987, 2.714, 5.175], [4.523, 3.552, 10.199], [1.383, 4.032, 7.326], [1.86, 5.415, 5.163], [4.829, 0.07, 7.451], [1.062, 3.02, 9.828], [8.642, 1.207, 10.186], [2.594, 0.757, 6.248], [7.766, 3.491, 6.243], [4.667, 2.078, 17.146], [0.278, 0.039, 5.367], [2.464, 6.873, 5.634], [5.761, 8.168, 11.55], [0.528, 1.597, 7.556], [0.078, 6.947, 10.52], [1.073, 1.298, 6.026], [9.406, 1.508, 17.315], [1.103, 5.961, 14.09], [1.647, 5.485, 18.654], [2.475, 8.632, 22.542], [1.004, 8.635, 21.149], [1.874, 1.012, 18.144], [8.975, 8.643, 20.942], [2.477, 1.63, 22.542], [8.294, 1.824, 18.991], [9.887, 3.213, 19.352], [7.424, 3.555, 18.597], [1.329, 10.383, 22.963], [10.328, 9.948, 19.1], [2.476, 5.128, 22.54], [10.392, 3.381, 21.427], [5.865, 3.782, 15.685], [7.729, 5.134, 22.526], [3.774, 6.881, 22.912], [5.139, 6.882, 21.436], [9.425, 2.653, 13.196], [3.773, 10.381, 22.917], [10.325, 4.797, 17.58], [3.906, 5.244, 17.638], [0.917, 9.708, 16.284], [8.976, 1.632, 20.944], [6.535, 8.116, 17.44], [1.008, 5.131, 21.144], [5.137, 10.382, 21.439], [8.759, 5.188, 18.846], [9.279, 6.598, 15.163], [2.494, 8.673, 18.437], [6.93, 0.977, 16.413], [3.721, 8.636, 20.956], [7.86, 7.055, 19.147], [0.02, 6.546, 19.31], [3.998, 7.608, 16.495], [9.519, 3.585, 14.868], [6.251, 8.633, 21.143], [5.14, 3.381, 21.436], [0.668, 2.606, 17.664], [6.896, 5.767, 17.542], [6.253, 1.63, 21.15], [1.389, 3.32, 16.06], [10.394, 6.882, 21.425], [0.292, 4.946, 15.5], [9.026, 6.886, 22.895], [6.583, 10.38, 22.961], [7.728, 8.634, 22.528], [8.979, 5.134, 20.941], [5.907, 1.738, 12.667], [1.329, 3.382, 22.963], [9.024, 10.385, 22.905], [3.725, 1.629, 20.956], [4.68, 0.033, 19.249], [4.432, 8.742, 18.332], [4.552, 10.114, 16.505], [7.731, 1.631, 22.532], [10.391, 10.385, 21.429], [3.773, 3.378, 22.912], [7.374, 7.367, 15.473], [3.655, 1.764, 18.889], [6.253, 5.134, 21.142], [6.584, 3.386, 22.957], [1.331, 6.88, 22.958], [4.899, 3.266, 19.357], [9.024, 3.384, 22.898], [8.559, 8.968, 18.702], [3.725, 5.128, 20.956], [5.612, 4.076, 17.559], [1.007, 1.633, 21.147], [6.585, 6.884, 22.956], [7.516, 0.019, 19.137], [6.404, 8.867, 12.977], [2.041, 3.551, 18.871], [4.682, 5.818, 11.561], [1.278, 9.268, 15.081], [0.148, 8.893, 14.133], [1.804, 6.139, 16.747], [4.105, 8.896, 15.272], [8.555, 0.408, 16.154], [6.582, 6.989, 18.353], [7.541, 2.71, 12.77], [0.054, 1.374, 12.073], [6.541, 6.039, 14.413], [3.814, 5.499, 14.917], [6.642, 0.006, 12.617], [8.71, 9.243, 16.71], [5.362, 7.076, 19.185], [5.318, 4.774, 14.368], [10.364, 7.076, 13.736], [1.257, 9.82, 18.011], [5.619, 8.552, 14.5]]}, "structure_after_r2SCAN": {"cell_angstrom": [10.5, 10.5, 28.0], "elements": "O O Si O Si O Si O O O O Si O Si O O Si O O O O O O Si O O O O Si O O O Si Si Si O O Si O O Si O Si O O Si Si O O Si O Si Si O Si Si O O O O O O O O O O O Si O O Si Si O O Hf Hf O O O Hf Hf O O O O Hf Hf O Hf O Hf Hf O O O O O O O Hf Hf O O O O O O O O O Hf Hf O O O Hf Hf O O Hf O Hf O O O O Hf O Hf Hf O Hf Hf O O O O O Hf O Hf O O O Al O O B O O Al Al B O O O O O O O Al Al Al O", "tags": "00001100111011010101000000110000100001011011001110101111010001100100101011122122111212212221211121221111211112211212122221222111222112221212122111111111111111111111", "positions_angstrom": [[2.664, 7.051, 7.254], [5.564, 3.476, 7.725], [6.219, 0.589, 6.755], [2.446, 10.055, 8.665], [4.141, 4.268, 11.541], [9.392, 9.658, 11.768], [6.163, 3.412, 6.224], [1.375, 8.033, 5.221], [8.249, 8.406, 13.644], [6.662, 6.475, 9.766], [10.136, 7.057, 11.96], [8.824, 4.387, 7.042], [4.966, 3.566, 12.764], [5.476, 0.774, 15.837], [7.292, 1.156, 7.867], [0.922, 5.536, 10.206], [5.41, 6.345, 5.731], [4.126, 7.204, 9.54], [6.736, 7.254, 5.422], [0.144, 10.42, 9.613], [0.376, 8.959, 7.472], [8.032, 5.595, 7.722], [9.531, 3.603, 8.283], [0.558, 3.048, 8.305], [3.46, 4.846, 8.303], [6.916, 9.828, 6.02], [5.118, 1.023, 14.286], [5.98, 1.358, 10.339], [0.179, 8.973, 5.874], [4.008, 6.889, 5.037], [3.392, 2.081, 8.325], [5.607, 4.732, 5.407], [1.086, 4.142, 11.011], [7.649, 8.38, 6.212], [3.836, 6.4, 8.181], [9.908, 4.815, 5.902], [5.872, 1.86, 5.758], [3.602, 5.867, 16.099], [5.21, 6.528, 7.33], [1.119, 8.05, 9.878], [9.911, 0.423, 10.907], [7.77, 8.082, 7.823], [5.342, 6.939, 10.612], [9.272, 6.952, 9.559], [9.162, 8.438, 5.575], [3.307, 0.58, 7.703], [7.9, 6.786, 8.784], [2.71, 8.864, 14.35], [10.369, 3.948, 12.034], [0.934, 4.253, 5.796], [2.55, 4.103, 11.715], [4.21, 3.451, 8.589], [7.254, 1.237, 9.474], [9.273, 0.386, 14.231], [1.041, 9.313, 8.893], [9.437, 9.508, 13.371], [0.987, 2.714, 5.175], [4.573, 3.525, 10.166], [1.383, 4.032, 7.326], [1.86, 5.415, 5.163], [4.829, 0.07, 7.451], [1.089, 3.005, 9.812], [8.639, 1.237, 10.203], [2.594, 0.757, 6.248], [7.766, 3.491, 6.243], [4.833, 1.858, 16.899], [0.278, 0.039, 5.367], [2.464, 6.873, 5.634], [5.764, 8.167, 11.507], [0.528, 1.597, 7.556], [0.107, 6.909, 10.46], [1.073, 1.298, 6.026], [9.591, 1.254, 17.042], [1.275, 5.826, 13.867], [1.876, 5.2, 18.428], [2.687, 8.343, 22.262], [1.217, 8.346, 20.868], [2.062, 0.757, 17.864], [9.188, 8.354, 20.661], [2.689, 1.341, 22.261], [8.509, 1.569, 18.728], [10.1, 2.933, 19.072], [7.631, 3.3, 18.331], [1.542, 10.094, 22.682], [10.523, 9.68, 18.83], [2.688, 4.839, 22.259], [10.605, 3.092, 21.146], [6.086, 3.552, 15.454], [7.942, 4.845, 22.246], [3.986, 6.592, 22.631], [5.351, 6.594, 21.156], [9.463, 2.554, 13.111], [3.985, 10.092, 22.636], [10.57, 4.513, 17.331], [4.098, 5.001, 17.405], [1.104, 9.487, 16.041], [9.188, 1.344, 20.664], [6.734, 7.889, 17.256], [1.22, 4.842, 20.863], [5.349, 10.093, 21.158], [8.978, 4.923, 18.57], [9.477, 6.423, 15.032], [2.673, 8.413, 18.192], [7.062, 0.718, 16.132], [3.934, 8.347, 20.675], [8.062, 6.772, 18.905], [0.224, 6.265, 19.039], [4.199, 7.371, 16.272], [9.645, 3.424, 14.793], [6.463, 8.345, 20.862], [5.352, 3.093, 21.155], [0.868, 2.354, 17.349], [7.091, 5.537, 17.266], [6.466, 1.342, 20.869], [1.614, 3.074, 15.75], [10.607, 6.594, 21.144], [0.54, 4.741, 15.277], [9.238, 6.597, 22.614], [6.795, 10.092, 22.68], [7.94, 8.345, 22.247], [9.191, 4.846, 20.66], [5.993, 1.603, 12.542], [1.541, 3.094, 22.682], [9.237, 10.096, 22.624], [3.938, 1.34, 20.675], [4.886, -0.232, 18.992], [4.612, 8.474, 18.126], [4.686, 9.877, 16.33], [7.943, 1.342, 22.251], [10.603, 10.096, 21.148], [3.986, 3.089, 22.631], [7.567, 7.194, 15.309], [3.833, 1.497, 18.626], [6.466, 4.845, 20.861], [6.796, 3.097, 22.676], [1.544, 6.591, 22.677], [5.096, 2.99, 19.094], [9.236, 3.095, 22.617], [8.748, 8.697, 18.455], [3.937, 4.84, 20.675], [5.815, 3.831, 17.324], [1.219, 1.345, 20.866], [6.797, 6.596, 22.675], [7.732, -0.238, 18.874], [6.597, 8.801, 12.86], [2.254, 3.266, 18.577], [4.737, 5.764, 11.549], [1.477, 9.076, 14.834], [0.344, 8.747, 13.9], [2.006, 5.899, 16.519], [4.284, 8.678, 15.074], [8.693, 0.17, 15.92], [6.782, 6.724, 18.122], [7.575, 2.656, 12.711], [0.142, 1.324, 11.979], [6.741, 5.874, 14.22], [4.006, 5.285, 14.696], [6.894, -0.064, 12.505], [8.869, 9.001, 16.448], [5.562, 6.774, 18.938], [5.541, 4.597, 14.191], [10.499, 6.923, 13.615], [1.453, 9.571, 17.752], [5.853, 8.418, 14.381]]}, "run_times": ["melt and quench of 2 cells with the learned potential PET-MAD, 64 runs (164 atoms): 2,180 to 7,327 s each on 4 vCPUs (AMD EPYC, Intel Xeon).", "r²SCAN relaxation, 128 runs (164 atoms): 112 to 1,046 s each on 16 vCPUs (AMD EPYC, Intel Xeon).", "HSE06 single point, 4 runs (164 atoms): 366 to 703 s each on 16 vCPUs (AMD EPYC)."]}